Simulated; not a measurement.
{"formula": "BaCoNiGe2", "space_group": "I-4m2", "property": "plasma frequency and Fermi velocity", "method": {"name": "r²SCAN", "program": "The DFT code and BoltzTraP2 26.3.1", "known_error": "In our tests on 28 metals, its plasma frequencies missed the measured ones by 13% in the median and were mostly too high, most of all in the magnets Fe and FeSn, at 1.7 and 2.6 times the measured."}, "notes": ["BoltzTraP2 interpolated the bands from 179 irreducible k-points. The sums over the Fermi surface are at 300 K, without spin–orbit coupling. The plasma frequency is Drude's, unscreened. All electrons are taken to have one mean free path λ, which isn't calculated. Correlations that make electrons heavier are left out.", "These are the figures of the magnetic order that is given, and can change much with that order.", "The remaining notes are on the crystal's structure and ground state.", "r²SCAN puts the magnetic metals Cr, Fe and Co too low in energy beside many of their compounds, so one that has been made can seem unstable, most of all where that element is among its competing phases.", "r²SCAN can give a metal moments that are too large, or that the real one lacks, and can choose the wrong order."], "structure": {"cell": {"a": 4.138, "c": 11.841}, "sites": [["Ba", "2a", 0, 0, 0], ["Co", "2c", 0, 0.5, 0.25], ["Ni", "2d", 0, 0.5, 0.75], ["Ge", "4e", 0, 0, 0.3419]], "relaxed_in": "r²SCAN", "starting_structure": "a calculated one from the Alexandria database"}, "values": {"plasma_frequency_eV": 2.86, "rms_fermi_velocity_1e5_m_per_s": 4.01, "resistivity_times_mean_free_path_1e-16_ohm_m2": 26.4, "lowest_plasma_frequency_eV": 1.72, "highest_plasma_frequency_eV": 3.28, "resistivity_times_mean_free_path_along_best_axis_1e-16_ohm_m2": 20.6, "resistivity_times_mean_free_path_along_worst_axis_1e-16_ohm_m2": 61.8}, "ground_state": {"method": "r²SCAN", "program": "dft", "energy_above_hull_meV_per_atom": 30, "magnetic_order": "antiferromagnetic"}, "notes_on_the_results": {"notes": ["The plasma frequency is 3.28 eV in the ab plane and 1.72 along c, with a root mean square of 2.86. On their own k-mesh, these sums have 0.39 states per eV and atom at the Fermi level.", "The resistivity times λ is 20.6 × 10⁻¹⁶ Ω m² in the ab plane and 61.8 along c, with a harmonic mean of 26.4."]}, "run_times": {"this_property": ["r²SCAN single point with band energies, 3 runs (10 atoms, 432 k-points, spin-polarised): from 27 s (bands at 69 k-points) to 71 s (bands at 320 k-points) on 16 vCPUs (AMD EPYC), summing to 2.4 min.", "BoltzTraP2, band interpolation and Boltzmann transport, 2 runs (10 atoms): 6 s (10 bands, 69 irreducible k-points) and 7 s (12 bands, 179 irreducible k-points) on 4 vCPUs (AMD EPYC).", "Together these used 39 vCPU-minutes."]}}